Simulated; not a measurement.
{"formula": "Al2Sn(BO3)2F2", "space_group": "I4_1/amd", "property": "point defect", "of": {"defect": "Cl on O's site", "site": ["O", "32i", 0.0957, 0.1276, 0.72]}, "method": {"name": "HSE06 supercell at one k-point, with the atoms held where r²SCAN left them after a search in PBEsol, and corrected for its size", "program": "VASP 6.6.1, with our DFT code for the band gap and the permittivities, and pydefect 0.10.1 for the correction"}, "notes": ["The remaining notes are on the crystal's structure and ground state.", "The gap in r²SCAN is typically 20 to 30% too narrow, by our tests."], "caution": "Some of these results are doubtful; see the notes after them.", "structure": {"origin_choice": 2, "cell": {"a": 11.868, "c": 10.301}, "sites": [["Al", "16f", 0.1229, 0, 0], ["Sn", "8e", 0, 0.25, 0.1565], ["B", "16h", 0, 0.0851, 0.7761], ["O", "16h", 0, 0.0138, 0.8801], ["O", "32i", 0.0957, 0.1276, 0.72], ["F", "16g", 0.2294, 0.4794, 0.875]], "relaxed_in": "r²SCAN", "starting_structure": "a measured one from the Crystallography Open Database"}, "values": {"host_band_gap_eV": 5.33, "stable_charges": [1, 0, -1], "transition_levels": [{"charges": "+1/0", "above_valence_band_eV": 3.69, "below_conduction_band_eV": 1.64}, {"charges": "0/-1", "above_valence_band_eV": 3.74, "below_conduction_band_eV": 1.59}]}, "ground_state": {"method": "r²SCAN", "program": "our DFT code", "energy_above_hull_meV_per_atom": 0, "magnetic_order": "none"}, "notes_on_the_results": {"notes": ["Charges from +1 to −3 were calculated, in a supercell of 52 atoms whose images lie 9.8 Å apart. There, at one mean-value k-point, away from Γ, VASP relaxed 23 defect structures with PBEsol, and then, with r²SCAN, the best at each charge that the defect held. A relaxation stops, often at its first step in the second functional, once it is predicted to gain under 4 meV more in the first or 8 meV in the second, and that gain is counted. One that runs out of steps may have up to 50 meV left. The size correction (after Kumagai and Oba) uses a static permittivity of 4.4 to 6.1 by axis. Of two sites it is on the one that is lowest at a charge of +1, by 0.99 eV in PBEsol. Its other charges were started only there, and on another site its levels may differ.", "VASP then ran HSE06 on five of the defect's structures and on the perfect cell, with the atoms held. Those are the states that were stable in r²SCAN or might become so, and the hybrid hasn't tested any other charge. The valence-band top is the perfect cell's highest level, moved by r²SCAN's step from its k-point to the true top, and the gap of 5.3 eV is HSE06's by our DFT code. These values leave out spin–orbit coupling, which narrows the ground state's gap by 0.02 eV.", "As the Fermi level rises through the gap, the defect's charge goes from +1 to 0, then −1. (+1/0) lies 3.69 eV above the valence-band top and 1.64 eV below the conduction-band bottom. (0/−1) lies 3.74 eV above the valence-band top and 1.59 eV below the conduction-band bottom.", "Counting from the valence-band top, the study from r²SCAN's energies, in the same gap, has (+1/0) at 3.65 eV; (0/−1) at 3.69 eV.", "At a charge of +1, it has 1 B at 1.79 Å, where O had 1 B at 1.37 Å and 1 Al at 1.86 Å (of which 1 Al is now 3.39 Å away), and lies 2.0 Å off the site. At a charge of 0, with one unpaired electron and 58% of the atoms' spin on one Sn, it has 1 B at 1.82 Å, where O had 1 B at 1.37 Å and 1 Al at 1.86 Å (of which 1 Al is now 3.65 Å away), and lies 2.4 Å off the site. At a charge of −1, it has 1 B at 2.12 Å, where O had 1 B at 1.37 Å and 1 Al at 1.86 Å (of which 1 Al is now 3.77 Å away), and lies 2.6 Å off the site.", "At a charge of +1, 0 and −1 it has moved so far that it is really an interstitial beside a vacancy. Only the nearest neighbours are listed, so longer bonds may be left out.", "The charge 0 is stable by only 0.03 eV, which is within this method's error, so it may not be stable at all. HSE06 often makes so wide a gap too narrow, by a few tenths of an eV or, in the widest, by over 2 eV, so levels may lie further from one edge or both than is given, and one just inside the true gap may be missed."], "on_the_method": {"known_error": "Twenty donors' levels were 0.13 eV from measured ones on average, but the eight deeper than 0.1 eV were 0.3 off and the worst 1.2."}}, "run_times": {"this_property": ["Our DFT code, r²SCAN single point (52 atoms, 3×3×3 k-mesh): 24 s on 4 vCPUs (AMD EPYC).", "Our DFT code, HSE06 single point (52 atoms, 2×2×2 k-mesh): 1.7 min on 16 vCPUs (AMD EPYC).", "Our DFT code, r²SCAN single point with band energies (52 atoms, 3×3×3 k-mesh, bands at 4 k-points): 11 s on 16 vCPUs (AMD EPYC).", "Our DFT code, r²SCAN DFPT Γ-point phonons, permittivity and Born charges with their ground state (52 atoms, 3×3×3 k-mesh, further k-points of its own for the field's response): 2.6 min on 16 vCPUs (AMD EPYC).", "pydefect, finite-size charge corrections, 28 runs: 2 to 3 s each on 4 vCPUs (AMD EPYC), summing to 65 s.", "Its runs, timed or not, include those on the perfect crystal, and the semilocal search for the defect's structures."]}}